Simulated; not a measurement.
{"series": "the O vacancy in a stack of amorphous HfO₂ on monolayer WSe₂, by its depth at interface 2, monolayer WSe₂ over amorphous HfO₂", "what_changes": "its depth, and with it the local bonds and strain, and the potential of any built-in field, which in a glass is an accident of this small cell", "about": "These values are gathered from the members' own records, and the series may have further members that aren't given here. A pair of members is compared in the methods that have both. The methods disagree on it if two put it in opposite orders, each by more than any stated margin, and it's otherwise too close to tell if one is within that margin. Signs are counted likewise. A percentage is null where the mean size is within the margin. Agreement between methods doesn't show that they're right.", "quantities": [{"quantity": "the level +2/+1, in eV over the valence edge of monolayer WSe₂", "methods_and_checks": ["Plane-wave PAW DFT, with waves that fade out about a cutoff of 510 eV and end at 561, the one k-point (¼, ¼, ¼) and 0.01 eV of Gaussian smearing. The meta-GGA r²SCAN and the screened hybrid HSE06 each relaxed all the atoms, at a fixed lattice. In this stack r²SCAN has rVV10 and HSE06 has D3(BJ), and the others have no dispersion. In the model that corrects for periodic images, the sheet has its bulk crystal's permittivities over one layer's spacing, and a further 0.6 Å of vacuum, with smoothed edges, parts it from the insulator on each side. That width was fitted to the far atoms' potentials in 58 charged states of such stacks with glasses, and in five with h-BN. Each cell is a periodic stack of 200 to 350 atoms or so, and a charge's images are corrected for in a model of layered dielectrics. Each charge has the lowest form that a search found near that site with the charge kept at the defect. Where a level lies outside the stack's gap, one of its charges is only metastable, and may lie several eV over a form that gives its carrier to the bands. A layer's band edges are calculated apart, in the same functional on a k-mesh, and lined up by the potential at its inner atoms. They are the bulk material's, and lack a thin layer's confinement, though a monolayer's are those of the lone sheet. A crystal's have r²SCAN's shift from spin–orbit coupling, which nothing else has, and a glass's lie in the tails of its bands. Against 10 measured levels of dangling bonds at Si and SiC under SiO₂, HSE06 was 0.58 eV off on average (28% of the gap). That failed our check, as it did no better between like cases than predicting no change. On Si its +1/0 levels were on average 0.31 eV too low (28%), and its 0/−1 levels 0.13 eV too high (12%). On SiC those of a C adatom over a second-layer C, which may not be the measured centre, were 2.01 eV too high (62%). Against 46 measured levels of main-group defects in bulk crystals, placed in the middle of such stacks' channels, HSE06 gave a value for 43, and was 0.13 eV off on average (7% of the gap). That missed our marks, but beat predicting no change between like cases. Against 24 measured levels of transition metals placed likewise, HSE06 was 0.18 eV off on average (13% of the gap). That passed our check. Against 9 measured levels in insulators, which are less surely assigned, HSE06 gave a value for 7, and was 0.54 eV off on average (8% of the insulator's calculated gap), mostly too low. That missed our marks, but beat predicting no change between like cases. Against 36 measured valence offsets at insulators, HSE06 was 0.73 eV off on average (36% of their size), mostly too low. That missed our marks, but beat predicting no change between like cases. HSE06's isotropic hyperfine couplings were a median of 22% from 9 measured ones. That missed our marks, but beat predicting no change between like cases. No vacancy was annealed. An ionic glass can close up around an ionised one, so charge +2 may reach lower forms, which would raise its levels. In two bulk cells of amorphous IGZO, anneals gained 0.5 to 0.9 eV, though much of that may have been the glass's own ageing."], "members": [{"member": "6.3 Å into the amorphous HfO₂ from interface 2, monolayer WSe₂ over amorphous HfO₂ (at O179, which was bonded to three Hf)", "note": "In HSE06 these two charges are never the lowest together. In HSE06's charge +2 every held start rebonded, so that the defect left the site at which it was made, or spread into the glass. A level to a charge that stayed includes that rearrangement, which needn't be undone when the carrier returns. In HSE06's charge +2 the atoms that have moved or rebonded reach nearly or right across the cell, so that form may need its own periodic images. ", "HSE06": 4.01, "HISS": 4.2, "TASK": 3.83, "r²SCAN": 3.62}, {"member": "5.0 Å into the amorphous HfO₂ from interface 2, monolayer WSe₂ over amorphous HfO₂ (at O127, which was bonded to three Hf)", "note": "In HSE06 these two charges are never the lowest together. In HSE06's charge +2 every held start rebonded, so that the defect left the site at which it was made, or spread into the glass. A level to a charge that stayed includes that rearrangement, which needn't be undone when the carrier returns.", "HSE06": 2.1, "HISS": 2.18, "TASK": 2.36, "r²SCAN": 1.86}, {"member": "4.2 Å into the amorphous HfO₂ from interface 2, monolayer WSe₂ over amorphous HfO₂ (at O144, which was bonded to three Hf)", "note": "In HSE06 these two charges are never the lowest together. In r²SCAN charge +2 lies 1.31 eV lower, by its relaxation alone, once the defect has moved to a site nearby, which isn't counted here. In a cell of twice the area, charge 0 relaxed to other bonds, which is part of its change there.", "HSE06": 2.06, "HISS": 2.25, "TASK": 1.53, "r²SCAN": 1.71}, {"member": "3.5 Å into the amorphous HfO₂ from interface 2, monolayer WSe₂ over amorphous HfO₂ (at O102, which was bonded to four Hf)", "note": "In HSE06 these two charges are never the lowest together. In a cell of twice the area, charge +1 relaxed to other bonds, which is part of its change there.", "HSE06": 2.39, "HISS": 2.56, "TASK": 2.32, "r²SCAN": 2.1}, {"member": "2.0 Å into the amorphous HfO₂ from interface 2, monolayer WSe₂ over amorphous HfO₂ (at O104, which was bonded to three Hf)", "note": "In HSE06 these two charges are never the lowest together. In HSE06's charge 0 a neighbouring H has moved into the vacant site and left its own, which makes another defect. So a level between such a charge and another joins two different defects. In HSE06's charge 0 one of the stack's own H atoms has left its bond (O201–H210), which makes another defect. Its energy and levels include that reaction.", "HSE06": 1.8, "HISS": 1.89, "TASK": 1.73, "r²SCAN": 1.48}, {"member": "1.5 Å into the amorphous HfO₂ from interface 2, monolayer WSe₂ over amorphous HfO₂ (at O125, which was bonded to three Hf)", "note": "In r²SCAN charge +2 lies 1.37 eV lower, by its relaxation alone, once the defect has moved to a site nearby, which isn't counted here.", "HSE06": 1.81, "HISS": 1.91, "TASK": 2.04, "r²SCAN": 1.46}], "agreement": {"margin": 0.05, "HISS against HSE06": {"on_each_member's_sign": {"agree": 6, "disagree": 0}, "on_each_pair's_order": {"agree": 13, "disagree": 0, "too_close_to_tell": 2}, "mean_difference": 0.137, "mean_absolute_difference_as_percent_of_the_mean_size": 5.8, "mean_absolute_difference_in_changes_between_members_as_percent_of_their_mean_size": 7.2}, "TASK against HSE06": {"on_each_member's_sign": {"agree": 6, "disagree": 0}, "on_each_pair's_order": {"agree": 10, "disagree": 2, "too_close_to_tell": 3}, "mean_difference": -0.06, "mean_absolute_difference_as_percent_of_the_mean_size": 9.5, "mean_absolute_difference_in_changes_between_members_as_percent_of_their_mean_size": 40.4}, "r²SCAN against HSE06": {"on_each_member's_sign": {"agree": 6, "disagree": 0}, "on_each_pair's_order": {"agree": 13, "disagree": 0, "too_close_to_tell": 2}, "mean_difference": -0.323, "mean_absolute_difference_as_percent_of_the_mean_size": 13.7, "mean_absolute_difference_in_changes_between_members_as_percent_of_their_mean_size": 7.5}}}, {"quantity": "the level +2/0, in eV over the valence edge of monolayer WSe₂", "methods_and_checks": ["Plane-wave PAW DFT, with waves that fade out about a cutoff of 510 eV and end at 561, the one k-point (¼, ¼, ¼) and 0.01 eV of Gaussian smearing. The meta-GGA r²SCAN and the screened hybrid HSE06 each relaxed all the atoms, at a fixed lattice. In this stack r²SCAN has rVV10 and HSE06 has D3(BJ), and the others have no dispersion. In the model that corrects for periodic images, the sheet has its bulk crystal's permittivities over one layer's spacing, and a further 0.6 Å of vacuum, with smoothed edges, parts it from the insulator on each side. That width was fitted to the far atoms' potentials in 58 charged states of such stacks with glasses, and in five with h-BN. Each cell is a periodic stack of 200 to 350 atoms or so, and a charge's images are corrected for in a model of layered dielectrics. Each charge has the lowest form that a search found near that site with the charge kept at the defect. Where a level lies outside the stack's gap, one of its charges is only metastable, and may lie several eV over a form that gives its carrier to the bands. A layer's band edges are calculated apart, in the same functional on a k-mesh, and lined up by the potential at its inner atoms. They are the bulk material's, and lack a thin layer's confinement, though a monolayer's are those of the lone sheet. A crystal's have r²SCAN's shift from spin–orbit coupling, which nothing else has, and a glass's lie in the tails of its bands. Against 10 measured levels of dangling bonds at Si and SiC under SiO₂, HSE06 was 0.58 eV off on average (28% of the gap). That failed our check, as it did no better between like cases than predicting no change. On Si its +1/0 levels were on average 0.31 eV too low (28%), and its 0/−1 levels 0.13 eV too high (12%). On SiC those of a C adatom over a second-layer C, which may not be the measured centre, were 2.01 eV too high (62%). Against 46 measured levels of main-group defects in bulk crystals, placed in the middle of such stacks' channels, HSE06 gave a value for 43, and was 0.13 eV off on average (7% of the gap). That missed our marks, but beat predicting no change between like cases. Against 24 measured levels of transition metals placed likewise, HSE06 was 0.18 eV off on average (13% of the gap). That passed our check. Against 9 measured levels in insulators, which are less surely assigned, HSE06 gave a value for 7, and was 0.54 eV off on average (8% of the insulator's calculated gap), mostly too low. That missed our marks, but beat predicting no change between like cases. Against 36 measured valence offsets at insulators, HSE06 was 0.73 eV off on average (36% of their size), mostly too low. That missed our marks, but beat predicting no change between like cases. HSE06's isotropic hyperfine couplings were a median of 22% from 9 measured ones. That missed our marks, but beat predicting no change between like cases. No vacancy was annealed. An ionic glass can close up around an ionised one, so charge +2 may reach lower forms, which would raise its levels. In two bulk cells of amorphous IGZO, anneals gained 0.5 to 0.9 eV, though much of that may have been the glass's own ageing."], "members": [{"member": "6.3 Å into the amorphous HfO₂ from interface 2, monolayer WSe₂ over amorphous HfO₂ (at O179, which was bonded to three Hf)", "note": "In HSE06's charge +2 every held start rebonded, so that the defect left the site at which it was made, or spread into the glass. A level to a charge that stayed includes that rearrangement, which needn't be undone when the carrier returns. In HSE06's charge +2 the atoms that have moved or rebonded reach nearly or right across the cell, so that form may need its own periodic images. ", "HSE06": 2.67, "HISS": 2.8, "TASK": 2.64, "r²SCAN": 2.38}, {"member": "5.0 Å into the amorphous HfO₂ from interface 2, monolayer WSe₂ over amorphous HfO₂ (at O127, which was bonded to three Hf)", "note": "In HSE06's charge +2 every held start rebonded, so that the defect left the site at which it was made, or spread into the glass. A level to a charge that stayed includes that rearrangement, which needn't be undone when the carrier returns.", "HSE06": 1.92, "HISS": 2.01, "TASK": 2.11, "r²SCAN": 1.67}, {"member": "4.2 Å into the amorphous HfO₂ from interface 2, monolayer WSe₂ over amorphous HfO₂ (at O144, which was bonded to three Hf)", "note": "In r²SCAN charge +2 lies 1.31 eV lower, by its relaxation alone, once the defect has moved to a site nearby, which isn't counted here. In a cell of twice the area, charge 0 relaxed to other bonds, which is part of its change there.", "HSE06": 1.72, "HISS": 1.86, "TASK": 1.52, "r²SCAN": 1.45}, {"member": "3.5 Å into the amorphous HfO₂ from interface 2, monolayer WSe₂ over amorphous HfO₂ (at O102, which was bonded to four Hf)", "note": "In a cell of twice the area, charge +1 relaxed to other bonds, which is part of its change there.", "HSE06": 2.02, "HISS": 2.19, "TASK": 1.99, "r²SCAN": 1.76}, {"member": "2.0 Å into the amorphous HfO₂ from interface 2, monolayer WSe₂ over amorphous HfO₂ (at O104, which was bonded to three Hf)", "note": "In HSE06's charge 0 a neighbouring H has moved into the vacant site and left its own, which makes another defect. So a level between such a charge and another joins two different defects. In HSE06's charge 0 one of the stack's own H atoms has left its bond (O201–H210), which makes another defect. Its energy and levels include that reaction.", "HSE06": 0.75, "HISS": 0.8, "TASK": 0.48, "r²SCAN": 0.45}], "agreement": {"margin": 0.05, "HISS against HSE06": {"on_each_member's_sign": {"agree": 5, "disagree": 0}, "on_each_pair's_order": {"agree": 10, "disagree": 0}, "mean_difference": 0.116, "mean_absolute_difference_as_percent_of_the_mean_size": 6.4, "mean_absolute_difference_in_changes_between_members_as_percent_of_their_mean_size": 7.0}, "TASK against HSE06": {"on_each_member's_sign": {"agree": 5, "disagree": 0}, "on_each_pair's_order": {"agree": 9, "disagree": 1}, "mean_difference": -0.068, "mean_absolute_difference_as_percent_of_the_mean_size": 7.9, "mean_absolute_difference_in_changes_between_members_as_percent_of_their_mean_size": 26.3}, "r²SCAN against HSE06": {"on_each_member's_sign": {"agree": 5, "disagree": 0}, "on_each_pair's_order": {"agree": 10, "disagree": 0}, "mean_difference": -0.274, "mean_absolute_difference_as_percent_of_the_mean_size": 15.1, "mean_absolute_difference_in_changes_between_members_as_percent_of_their_mean_size": 3.1}}}, {"quantity": "the level +1/0, in eV over the valence edge of monolayer WSe₂", "methods_and_checks": ["Plane-wave PAW DFT, with waves that fade out about a cutoff of 510 eV and end at 561, the one k-point (¼, ¼, ¼) and 0.01 eV of Gaussian smearing. The meta-GGA r²SCAN and the screened hybrid HSE06 each relaxed all the atoms, at a fixed lattice. In this stack r²SCAN has rVV10 and HSE06 has D3(BJ), and the others have no dispersion. In the model that corrects for periodic images, the sheet has its bulk crystal's permittivities over one layer's spacing, and a further 0.6 Å of vacuum, with smoothed edges, parts it from the insulator on each side. That width was fitted to the far atoms' potentials in 58 charged states of such stacks with glasses, and in five with h-BN. Each cell is a periodic stack of 200 to 350 atoms or so, and a charge's images are corrected for in a model of layered dielectrics. Each charge has the lowest form that a search found near that site with the charge kept at the defect. Where a level lies outside the stack's gap, one of its charges is only metastable, and may lie several eV over a form that gives its carrier to the bands. A layer's band edges are calculated apart, in the same functional on a k-mesh, and lined up by the potential at its inner atoms. They are the bulk material's, and lack a thin layer's confinement, though a monolayer's are those of the lone sheet. A crystal's have r²SCAN's shift from spin–orbit coupling, which nothing else has, and a glass's lie in the tails of its bands. Against 10 measured levels of dangling bonds at Si and SiC under SiO₂, HSE06 was 0.58 eV off on average (28% of the gap). That failed our check, as it did no better between like cases than predicting no change. On Si its +1/0 levels were on average 0.31 eV too low (28%), and its 0/−1 levels 0.13 eV too high (12%). On SiC those of a C adatom over a second-layer C, which may not be the measured centre, were 2.01 eV too high (62%). Against 46 measured levels of main-group defects in bulk crystals, placed in the middle of such stacks' channels, HSE06 gave a value for 43, and was 0.13 eV off on average (7% of the gap). That missed our marks, but beat predicting no change between like cases. Against 24 measured levels of transition metals placed likewise, HSE06 was 0.18 eV off on average (13% of the gap). That passed our check. Against 9 measured levels in insulators, which are less surely assigned, HSE06 gave a value for 7, and was 0.54 eV off on average (8% of the insulator's calculated gap), mostly too low. That missed our marks, but beat predicting no change between like cases. Against 36 measured valence offsets at insulators, HSE06 was 0.73 eV off on average (36% of their size), mostly too low. That missed our marks, but beat predicting no change between like cases. HSE06's isotropic hyperfine couplings were a median of 22% from 9 measured ones. That missed our marks, but beat predicting no change between like cases. No vacancy was annealed. An ionic glass can close up around an ionised one, so charge +2 may reach lower forms, which would raise its levels. In two bulk cells of amorphous IGZO, anneals gained 0.5 to 0.9 eV, though much of that may have been the glass's own ageing."], "members": [{"member": "6.3 Å into the amorphous HfO₂ from interface 2, monolayer WSe₂ over amorphous HfO₂ (at O179, which was bonded to three Hf)", "note": "In HSE06 these two charges are never the lowest together. In HSE06's charge +2 every held start rebonded, so that the defect left the site at which it was made, or spread into the glass. A level to a charge that stayed includes that rearrangement, which needn't be undone when the carrier returns. In HSE06's charge +2 the atoms that have moved or rebonded reach nearly or right across the cell, so that form may need its own periodic images. ", "HSE06": 1.34, "HISS": 1.41, "TASK": 1.46, "r²SCAN": 1.13}, {"member": "5.0 Å into the amorphous HfO₂ from interface 2, monolayer WSe₂ over amorphous HfO₂ (at O127, which was bonded to three Hf)", "note": "In HSE06 these two charges are never the lowest together. In HSE06's charge +2 every held start rebonded, so that the defect left the site at which it was made, or spread into the glass. A level to a charge that stayed includes that rearrangement, which needn't be undone when the carrier returns.", "HSE06": 1.73, "HISS": 1.83, "TASK": 1.86, "r²SCAN": 1.48}, {"member": "4.2 Å into the amorphous HfO₂ from interface 2, monolayer WSe₂ over amorphous HfO₂ (at O144, which was bonded to three Hf)", "note": "In HSE06 these two charges are never the lowest together. In r²SCAN charge +2 lies 1.31 eV lower, by its relaxation alone, once the defect has moved to a site nearby, which isn't counted here. In a cell of twice the area, charge 0 relaxed to other bonds, which is part of its change there.", "HSE06": 1.38, "HISS": 1.47, "TASK": 1.51, "r²SCAN": 1.19}, {"member": "3.5 Å into the amorphous HfO₂ from interface 2, monolayer WSe₂ over amorphous HfO₂ (at O102, which was bonded to four Hf)", "note": "In HSE06 these two charges are never the lowest together. In a cell of twice the area, charge +1 relaxed to other bonds, which is part of its change there.", "HSE06": 1.65, "HISS": 1.81, "TASK": 1.67, "r²SCAN": 1.42}, {"member": "2.0 Å into the amorphous HfO₂ from interface 2, monolayer WSe₂ over amorphous HfO₂ (at O104, which was bonded to three Hf)", "note": "In HSE06 these two charges are never the lowest together. In HSE06's charge 0 a neighbouring H has moved into the vacant site and left its own, which makes another defect. So a level between such a charge and another joins two different defects. In HSE06's charge 0 one of the stack's own H atoms has left its bond (O201–H210), which makes another defect. Its energy and levels include that reaction.", "HSE06": -0.31, "HISS": -0.28, "TASK": -0.77, "r²SCAN": -0.58}, {"member": "1.5 Å into the amorphous HfO₂ from interface 2, monolayer WSe₂ over amorphous HfO₂ (at O125, which was bonded to three Hf)", "note": "In r²SCAN charge +2 lies 1.37 eV lower, by its relaxation alone, once the defect has moved to a site nearby, which isn't counted here.", "HSE06": 1.82, "HISS": 1.96, "TASK": 1.89, "r²SCAN": 1.62}], "agreement": {"margin": 0.05, "HISS against HSE06": {"on_each_member's_sign": {"agree": 6, "disagree": 0}, "on_each_pair's_order": {"agree": 13, "disagree": 0, "too_close_to_tell": 2}, "mean_difference": 0.0983, "mean_absolute_difference_as_percent_of_the_mean_size": 7.2, "mean_absolute_difference_in_changes_between_members_as_percent_of_their_mean_size": 7.2}, "TASK against HSE06": {"on_each_member's_sign": {"agree": 6, "disagree": 0}, "on_each_pair's_order": {"agree": 13, "disagree": 0, "too_close_to_tell": 2}, "mean_difference": 0.00167, "mean_absolute_difference_as_percent_of_the_mean_size": 11.3, "mean_absolute_difference_in_changes_between_members_as_percent_of_their_mean_size": 27.5}, "r²SCAN against HSE06": {"on_each_member's_sign": {"agree": 6, "disagree": 0}, "on_each_pair's_order": {"agree": 14, "disagree": 0, "too_close_to_tell": 1}, "mean_difference": -0.225, "mean_absolute_difference_as_percent_of_the_mean_size": 16.4, "mean_absolute_difference_in_changes_between_members_as_percent_of_their_mean_size": 4.7}}}, {"quantity": "the formation energy of charge +2, in eV, with atoms exchanged with their elements and the Fermi level at the valence edge of monolayer WSe₂", "methods_and_checks": ["Plane-wave PAW DFT, with waves that fade out about a cutoff of 510 eV and end at 561, the one k-point (¼, ¼, ¼) and 0.01 eV of Gaussian smearing. The meta-GGA r²SCAN and the screened hybrid HSE06 each relaxed all the atoms, at a fixed lattice. In this stack r²SCAN has rVV10 and HSE06 has D3(BJ), and the others have no dispersion. In the model that corrects for periodic images, the sheet has its bulk crystal's permittivities over one layer's spacing, and a further 0.6 Å of vacuum, with smoothed edges, parts it from the insulator on each side. That width was fitted to the far atoms' potentials in 58 charged states of such stacks with glasses, and in five with h-BN. Each cell is a periodic stack of 200 to 350 atoms or so, and a charge's images are corrected for in a model of layered dielectrics. Each charge has the lowest form that a search found near that site with the charge kept at the defect. Where a level lies outside the stack's gap, one of its charges is only metastable, and may lie several eV over a form that gives its carrier to the bands. A layer's band edges are calculated apart, in the same functional on a k-mesh, and lined up by the potential at its inner atoms. They are the bulk material's, and lack a thin layer's confinement, though a monolayer's are those of the lone sheet. A crystal's have r²SCAN's shift from spin–orbit coupling, which nothing else has, and a glass's lie in the tails of its bands. Against 10 measured levels of dangling bonds at Si and SiC under SiO₂, HSE06 was 0.58 eV off on average (28% of the gap). That failed our check, as it did no better between like cases than predicting no change. On Si its +1/0 levels were on average 0.31 eV too low (28%), and its 0/−1 levels 0.13 eV too high (12%). On SiC those of a C adatom over a second-layer C, which may not be the measured centre, were 2.01 eV too high (62%). Against 46 measured levels of main-group defects in bulk crystals, placed in the middle of such stacks' channels, HSE06 gave a value for 43, and was 0.13 eV off on average (7% of the gap). That missed our marks, but beat predicting no change between like cases. Against 24 measured levels of transition metals placed likewise, HSE06 was 0.18 eV off on average (13% of the gap). That passed our check. Against 9 measured levels in insulators, which are less surely assigned, HSE06 gave a value for 7, and was 0.54 eV off on average (8% of the insulator's calculated gap), mostly too low. That missed our marks, but beat predicting no change between like cases. Against 36 measured valence offsets at insulators, HSE06 was 0.73 eV off on average (36% of their size), mostly too low. That missed our marks, but beat predicting no change between like cases. HSE06's isotropic hyperfine couplings were a median of 22% from 9 measured ones. That missed our marks, but beat predicting no change between like cases. No vacancy was annealed. An ionic glass can close up around an ionised one, so charge +2 may reach lower forms, which would raise its levels. In two bulk cells of amorphous IGZO, anneals gained 0.5 to 0.9 eV, though much of that may have been the glass's own ageing."], "members": [{"member": "6.3 Å into the amorphous HfO₂ from interface 2, monolayer WSe₂ over amorphous HfO₂ (at O179, which was bonded to three Hf)", "note": "In HSE06's charge +2 every held start rebonded, so that the defect left the site at which it was made, or spread into the glass. A level to a charge that stayed includes that rearrangement, which needn't be undone when the carrier returns. In HSE06's charge +2 the atoms that have moved or rebonded reach nearly or right across the cell, so that form may need its own periodic images. ", "HSE06": 1.46, "HISS": 1.38, "r²SCAN": 2.24}, {"member": "5.0 Å into the amorphous HfO₂ from interface 2, monolayer WSe₂ over amorphous HfO₂ (at O127, which was bonded to three Hf)", "note": "In HSE06's charge +2 every held start rebonded, so that the defect left the site at which it was made, or spread into the glass. A level to a charge that stayed includes that rearrangement, which needn't be undone when the carrier returns.", "HSE06": 2.77, "HISS": 2.78, "r²SCAN": 3.44}, {"member": "4.2 Å into the amorphous HfO₂ from interface 2, monolayer WSe₂ over amorphous HfO₂ (at O144, which was bonded to three Hf)", "note": "In r²SCAN charge +2 lies 1.31 eV lower, by its relaxation alone, once the defect has moved to a site nearby, which isn't counted here. In a cell of twice the area, charge 0 relaxed to other bonds, which is part of its change there.", "HSE06": 2.98, "HISS": 2.87, "r²SCAN": 3.72}, {"member": "3.5 Å into the amorphous HfO₂ from interface 2, monolayer WSe₂ over amorphous HfO₂ (at O102, which was bonded to four Hf)", "note": "In a cell of twice the area, charge +1 relaxed to other bonds, which is part of its change there.", "HSE06": 2.06, "HISS": 1.96, "r²SCAN": 2.82}, {"member": "2.0 Å into the amorphous HfO₂ from interface 2, monolayer WSe₂ over amorphous HfO₂ (at O104, which was bonded to three Hf)", "note": "In HSE06's charge 0 a neighbouring H has moved into the vacant site and left its own, which makes another defect. So a level between such a charge and another joins two different defects. In HSE06's charge 0 one of the stack's own H atoms has left its bond (O201–H210), which makes another defect. Its energy and levels include that reaction.", "HSE06": 2.7, "HISS": 2.65, "r²SCAN": 3.43}, {"member": "1.5 Å into the amorphous HfO₂ from interface 2, monolayer WSe₂ over amorphous HfO₂ (at O125, which was bonded to three Hf)", "note": "In r²SCAN charge +2 lies 1.37 eV lower, by its relaxation alone, once the defect has moved to a site nearby, which isn't counted here.", "HSE06": 2.96, "HISS": 2.9, "r²SCAN": 3.7}], "agreement": {"margin": 0.05, "all methods": {"on_each_member's_sign": {"agree": 6, "disagree": 0}, "on_each_pair's_order": {"agree": 13, "disagree": 0, "too_close_to_tell": 2}}, "HISS against HSE06": {"on_each_member's_sign": {"agree": 6, "disagree": 0}, "on_each_pair's_order": {"agree": 14, "disagree": 0, "too_close_to_tell": 1}, "mean_difference": -0.065, "mean_absolute_difference_as_percent_of_the_mean_size": 2.7, "mean_absolute_difference_in_changes_between_members_as_percent_of_their_mean_size": 7.4}, "r²SCAN against HSE06": {"on_each_member's_sign": {"agree": 6, "disagree": 0}, "on_each_pair's_order": {"agree": 13, "disagree": 0, "too_close_to_tell": 2}, "mean_difference": 0.737, "mean_absolute_difference_as_percent_of_the_mean_size": 29.6, "mean_absolute_difference_in_changes_between_members_as_percent_of_their_mean_size": 6.2}}}, {"quantity": "the formation energy of charge +1, in eV, with atoms exchanged with their elements and the Fermi level at the valence edge of monolayer WSe₂", "methods_and_checks": ["Plane-wave PAW DFT, with waves that fade out about a cutoff of 510 eV and end at 561, the one k-point (¼, ¼, ¼) and 0.01 eV of Gaussian smearing. The meta-GGA r²SCAN and the screened hybrid HSE06 each relaxed all the atoms, at a fixed lattice. In this stack r²SCAN has rVV10 and HSE06 has D3(BJ), and the others have no dispersion. In the model that corrects for periodic images, the sheet has its bulk crystal's permittivities over one layer's spacing, and a further 0.6 Å of vacuum, with smoothed edges, parts it from the insulator on each side. That width was fitted to the far atoms' potentials in 58 charged states of such stacks with glasses, and in five with h-BN. Each cell is a periodic stack of 200 to 350 atoms or so, and a charge's images are corrected for in a model of layered dielectrics. Each charge has the lowest form that a search found near that site with the charge kept at the defect. Where a level lies outside the stack's gap, one of its charges is only metastable, and may lie several eV over a form that gives its carrier to the bands. A layer's band edges are calculated apart, in the same functional on a k-mesh, and lined up by the potential at its inner atoms. They are the bulk material's, and lack a thin layer's confinement, though a monolayer's are those of the lone sheet. A crystal's have r²SCAN's shift from spin–orbit coupling, which nothing else has, and a glass's lie in the tails of its bands. Against 10 measured levels of dangling bonds at Si and SiC under SiO₂, HSE06 was 0.58 eV off on average (28% of the gap). That failed our check, as it did no better between like cases than predicting no change. On Si its +1/0 levels were on average 0.31 eV too low (28%), and its 0/−1 levels 0.13 eV too high (12%). On SiC those of a C adatom over a second-layer C, which may not be the measured centre, were 2.01 eV too high (62%). Against 46 measured levels of main-group defects in bulk crystals, placed in the middle of such stacks' channels, HSE06 gave a value for 43, and was 0.13 eV off on average (7% of the gap). That missed our marks, but beat predicting no change between like cases. Against 24 measured levels of transition metals placed likewise, HSE06 was 0.18 eV off on average (13% of the gap). That passed our check. Against 9 measured levels in insulators, which are less surely assigned, HSE06 gave a value for 7, and was 0.54 eV off on average (8% of the insulator's calculated gap), mostly too low. That missed our marks, but beat predicting no change between like cases. Against 36 measured valence offsets at insulators, HSE06 was 0.73 eV off on average (36% of their size), mostly too low. That missed our marks, but beat predicting no change between like cases. HSE06's isotropic hyperfine couplings were a median of 22% from 9 measured ones. That missed our marks, but beat predicting no change between like cases. No vacancy was annealed. An ionic glass can close up around an ionised one, so charge +2 may reach lower forms, which would raise its levels. In two bulk cells of amorphous IGZO, anneals gained 0.5 to 0.9 eV, though much of that may have been the glass's own ageing."], "members": [{"member": "6.3 Å into the amorphous HfO₂ from interface 2, monolayer WSe₂ over amorphous HfO₂ (at O179, which was bonded to three Hf)", "note": "In HSE06's charge +2 every held start rebonded, so that the defect left the site at which it was made, or spread into the glass. A level to a charge that stayed includes that rearrangement, which needn't be undone when the carrier returns. In HSE06's charge +2 the atoms that have moved or rebonded reach nearly or right across the cell, so that form may need its own periodic images. ", "HSE06": 5.47, "HISS": 5.58, "r²SCAN": 5.86}, {"member": "5.0 Å into the amorphous HfO₂ from interface 2, monolayer WSe₂ over amorphous HfO₂ (at O127, which was bonded to three Hf)", "note": "In HSE06's charge +2 every held start rebonded, so that the defect left the site at which it was made, or spread into the glass. A level to a charge that stayed includes that rearrangement, which needn't be undone when the carrier returns.", "HSE06": 4.87, "HISS": 4.96, "r²SCAN": 5.3}, {"member": "4.2 Å into the amorphous HfO₂ from interface 2, monolayer WSe₂ over amorphous HfO₂ (at O144, which was bonded to three Hf)", "note": "In r²SCAN charge +2 lies 1.31 eV lower, by its relaxation alone, once the defect has moved to a site nearby, which isn't counted here. In a cell of twice the area, charge 0 relaxed to other bonds, which is part of its change there.", "HSE06": 5.04, "HISS": 5.12, "r²SCAN": 5.43}, {"member": "3.5 Å into the amorphous HfO₂ from interface 2, monolayer WSe₂ over amorphous HfO₂ (at O102, which was bonded to four Hf)", "note": "In a cell of twice the area, charge +1 relaxed to other bonds, which is part of its change there.", "HSE06": 4.46, "HISS": 4.52, "r²SCAN": 4.92}, {"member": "2.0 Å into the amorphous HfO₂ from interface 2, monolayer WSe₂ over amorphous HfO₂ (at O104, which was bonded to three Hf)", "note": "In HSE06's charge 0 a neighbouring H has moved into the vacant site and left its own, which makes another defect. So a level between such a charge and another joins two different defects. In HSE06's charge 0 one of the stack's own H atoms has left its bond (O201–H210), which makes another defect. Its energy and levels include that reaction.", "HSE06": 4.5, "HISS": 4.54, "r²SCAN": 4.92}, {"member": "1.5 Å into the amorphous HfO₂ from interface 2, monolayer WSe₂ over amorphous HfO₂ (at O125, which was bonded to three Hf)", "note": "In r²SCAN charge +2 lies 1.37 eV lower, by its relaxation alone, once the defect has moved to a site nearby, which isn't counted here.", "HSE06": 4.77, "HISS": 4.8, "r²SCAN": 5.16}], "agreement": {"margin": 0.05, "all methods": {"on_each_member's_sign": {"agree": 6, "disagree": 0}, "on_each_pair's_order": {"agree": 14, "disagree": 0, "too_close_to_tell": 1}}, "HISS against HSE06": {"on_each_member's_sign": {"agree": 6, "disagree": 0}, "on_each_pair's_order": {"agree": 14, "disagree": 0, "too_close_to_tell": 1}, "mean_difference": 0.0683, "mean_absolute_difference_as_percent_of_the_mean_size": 1.4, "mean_absolute_difference_in_changes_between_members_as_percent_of_their_mean_size": 8.4}, "r²SCAN against HSE06": {"on_each_member's_sign": {"agree": 6, "disagree": 0}, "on_each_pair's_order": {"agree": 14, "disagree": 0, "too_close_to_tell": 1}, "mean_difference": 0.413, "mean_absolute_difference_as_percent_of_the_mean_size": 8.5, "mean_absolute_difference_in_changes_between_members_as_percent_of_their_mean_size": 7.4}}}, {"quantity": "the formation energy of charge 0, in eV, with atoms exchanged with their elements", "methods_and_checks": ["Plane-wave PAW DFT, with waves that fade out about a cutoff of 510 eV and end at 561, the one k-point (¼, ¼, ¼) and 0.01 eV of Gaussian smearing. The meta-GGA r²SCAN and the screened hybrid HSE06 each relaxed all the atoms, at a fixed lattice. In this stack r²SCAN has rVV10 and HSE06 has D3(BJ), and the others have no dispersion. In the model that corrects for periodic images, the sheet has its bulk crystal's permittivities over one layer's spacing, and a further 0.6 Å of vacuum, with smoothed edges, parts it from the insulator on each side. That width was fitted to the far atoms' potentials in 58 charged states of such stacks with glasses, and in five with h-BN. Each cell is a periodic stack of 200 to 350 atoms or so, and a charge's images are corrected for in a model of layered dielectrics. Each charge has the lowest form that a search found near that site with the charge kept at the defect. Where a level lies outside the stack's gap, one of its charges is only metastable, and may lie several eV over a form that gives its carrier to the bands. A layer's band edges are calculated apart, in the same functional on a k-mesh, and lined up by the potential at its inner atoms. They are the bulk material's, and lack a thin layer's confinement, though a monolayer's are those of the lone sheet. A crystal's have r²SCAN's shift from spin–orbit coupling, which nothing else has, and a glass's lie in the tails of its bands. Against 10 measured levels of dangling bonds at Si and SiC under SiO₂, HSE06 was 0.58 eV off on average (28% of the gap). That failed our check, as it did no better between like cases than predicting no change. On Si its +1/0 levels were on average 0.31 eV too low (28%), and its 0/−1 levels 0.13 eV too high (12%). On SiC those of a C adatom over a second-layer C, which may not be the measured centre, were 2.01 eV too high (62%). Against 46 measured levels of main-group defects in bulk crystals, placed in the middle of such stacks' channels, HSE06 gave a value for 43, and was 0.13 eV off on average (7% of the gap). That missed our marks, but beat predicting no change between like cases. Against 24 measured levels of transition metals placed likewise, HSE06 was 0.18 eV off on average (13% of the gap). That passed our check. Against 9 measured levels in insulators, which are less surely assigned, HSE06 gave a value for 7, and was 0.54 eV off on average (8% of the insulator's calculated gap), mostly too low. That missed our marks, but beat predicting no change between like cases. Against 36 measured valence offsets at insulators, HSE06 was 0.73 eV off on average (36% of their size), mostly too low. That missed our marks, but beat predicting no change between like cases. HSE06's isotropic hyperfine couplings were a median of 22% from 9 measured ones. That missed our marks, but beat predicting no change between like cases. No vacancy was annealed. An ionic glass can close up around an ionised one, so charge +2 may reach lower forms, which would raise its levels. In two bulk cells of amorphous IGZO, anneals gained 0.5 to 0.9 eV, though much of that may have been the glass's own ageing."], "members": [{"member": "6.3 Å into the amorphous HfO₂ from interface 2, monolayer WSe₂ over amorphous HfO₂ (at O179, which was bonded to three Hf)", "note": "In HSE06's charge +2 every held start rebonded, so that the defect left the site at which it was made, or spread into the glass. A level to a charge that stayed includes that rearrangement, which needn't be undone when the carrier returns. In HSE06's charge +2 the atoms that have moved or rebonded reach nearly or right across the cell, so that form may need its own periodic images. ", "HSE06": 6.81, "HISS": 6.99, "r²SCAN": 6.99}, {"member": "5.0 Å into the amorphous HfO₂ from interface 2, monolayer WSe₂ over amorphous HfO₂ (at O127, which was bonded to three Hf)", "note": "In HSE06's charge +2 every held start rebonded, so that the defect left the site at which it was made, or spread into the glass. A level to a charge that stayed includes that rearrangement, which needn't be undone when the carrier returns.", "HSE06": 6.6, "HISS": 6.8, "r²SCAN": 6.78}, {"member": "4.2 Å into the amorphous HfO₂ from interface 2, monolayer WSe₂ over amorphous HfO₂ (at O144, which was bonded to three Hf)", "note": "In r²SCAN charge +2 lies 1.31 eV lower, by its relaxation alone, once the defect has moved to a site nearby, which isn't counted here. In a cell of twice the area, charge 0 relaxed to other bonds, which is part of its change there.", "HSE06": 6.42, "HISS": 6.58, "r²SCAN": 6.62}, {"member": "3.5 Å into the amorphous HfO₂ from interface 2, monolayer WSe₂ over amorphous HfO₂ (at O102, which was bonded to four Hf)", "note": "In a cell of twice the area, charge +1 relaxed to other bonds, which is part of its change there.", "HSE06": 6.11, "HISS": 6.33, "r²SCAN": 6.34}, {"member": "2.0 Å into the amorphous HfO₂ from interface 2, monolayer WSe₂ over amorphous HfO₂ (at O104, which was bonded to three Hf)", "note": "In HSE06's charge 0 a neighbouring H has moved into the vacant site and left its own, which makes another defect. So a level between such a charge and another joins two different defects. In HSE06's charge 0 one of the stack's own H atoms has left its bond (O201–H210), which makes another defect. Its energy and levels include that reaction.", "HSE06": 4.19, "HISS": 4.26, "r²SCAN": 4.33}, {"member": "1.5 Å into the amorphous HfO₂ from interface 2, monolayer WSe₂ over amorphous HfO₂ (at O125, which was bonded to three Hf)", "note": "In r²SCAN charge +2 lies 1.37 eV lower, by its relaxation alone, once the defect has moved to a site nearby, which isn't counted here.", "HSE06": 6.59, "HISS": 6.77, "r²SCAN": 6.78}], "agreement": {"margin": 0.05, "all methods": {"on_each_member's_sign": {"agree": 6, "disagree": 0}, "on_each_pair's_order": {"agree": 14, "disagree": 0, "too_close_to_tell": 1}}, "HISS against HSE06": {"on_each_member's_sign": {"agree": 6, "disagree": 0}, "on_each_pair's_order": {"agree": 14, "disagree": 0, "too_close_to_tell": 1}, "mean_difference": 0.168, "mean_absolute_difference_as_percent_of_the_mean_size": 2.8, "mean_absolute_difference_in_changes_between_members_as_percent_of_their_mean_size": 5.9}, "r²SCAN against HSE06": {"on_each_member's_sign": {"agree": 6, "disagree": 0}, "on_each_pair's_order": {"agree": 14, "disagree": 0, "too_close_to_tell": 1}, "mean_difference": 0.187, "mean_absolute_difference_as_percent_of_the_mean_size": 3.1, "mean_absolute_difference_in_changes_between_members_as_percent_of_their_mean_size": 3.5}}}]}